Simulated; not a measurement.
{"material": "amorphous La₀.₉Si₀.₁O₁.₁₃N₀.₂₈ on GaN", "family": "amorphous insulators on GaN and silicon carbide", "design": {"channel": "GaN", "host": "La", "guest": "Si", "share": 0.1, "nitrogen": 0.2}, "what": "one cell of amorphous La₀.₉Si₀.₁O₁.₁₃N₀.₂₈", "formula": "La35N11O44Si4", "method": "Quenched from the melt with the learned potential PET-MAD, which also gave the vibrations, and relaxed with its cell in r²SCAN (our DFT code). The gap with vibrations is from one snapshot, so its difference from the gap at rest is noisy. A gap is at Γ. It passes over one filled level for every 20 anions, and up to as many empty ones that are spread over fewer than ten atoms. The optical permittivity is from r²SCAN in VASP.", "check_against_measurements": {"summary": "Barriers for holes were compared with 18 photoemission values from three groups, mostly of simple oxides on GaN. A change of insulator within one group's values was 0.63 eV off, against 1.03 eV for predicting no change, but among the metal oxides alone it was hardly better than predicting no change. Barriers for electrons failed the same check (1.6 eV off, no better than no change), and oxynitrides, the interface's own dipole and the other properties are unchecked.", "properties": {"barrier for holes": {"bar": "missed, with an error in a change of 0.63 eV, where 0.5 was allowed and predicting no change gives 1.03", "least_change_taken_as_resolved": "0.65 eV"}}, "failed": {"barrier for electrons": "an error in a change of 1.63 eV, against a bar of 0.50 and 1.60 for predicting no change"}}, "known_limit": "Against 12 measured cases on GaN and SiC, ten of this method's conduction edges were within about 0.8 eV, as often high as low. MgO's was about 3 eV too low, and that of an oxide of Al and Ti 1.5 eV too high. So a change in the barrier for electrons between insulators was no better than predicting none.", "caveats": ["By our own rule, a cell is partly crystallised if its cations' strongest Bragg peak is over half a perfect crystal's. Glassy ones have 0.15 to 0.4 of it, and some lie between.", "The hybrid's gaps of these glasses can miss those of real films by about 2 eV either way. Silica's is 9.9 eV against a measured 8.9 (Afanas'ev and Stesmans, 2000), and MgO's barriers on GaN are 2.3 eV for holes and 0.1 for electrons, against a measured 1.2 and 2.8 (Supardan and colleagues, 2019)."], "quench_ps": 13.8, "partly_crystallised": false, "density_g_cm3": 5.872, "optical_permittivity_zz": 4.543, "gap_ev": {"r2scan": 2.691, "hse06": 3.456, "dielectric_dependent_pbe0": 3.959, "dielectric_dependent_pbe0_with_vibrations": 3.823}, "cations": {"La": {"anions_around": 6.143, "median_bond_angstrom": 2.481}, "Si": {"anions_around": 4.0, "median_bond_angstrom": 1.646}}, "largest_force_left_ev_angstrom": 0.035, "structure_from_learned_potential": {"lattice_angstrom": [[11.759, 0.0, 0.0], [0.0, 11.759, 0.0], [0.0, 0.0, 11.759]], "sites_fractional": [["N", 0.9164, 0.7527, 0.0075], ["La", 0.1159, 0.5886, 0.4484], ["Si", 0.9982, 0.0548, 0.7077], ["O", 0.1298, 0.4256, 0.5859], ["La", 0.7022, 0.0653, 0.1901], ["La", 0.9975, 0.94, 0.463], ["N", 0.2823, 0.0772, 0.8281], ["N", 0.1932, 0.834, 0.9823], ["O", 0.4539, 0.5637, 0.5363], ["O", 0.9954, 0.1196, 0.8332], ["La", 0.7528, 0.5617, 0.0782], ["O", 0.6771, 0.555, 0.5772], ["La", 0.5593, 0.294, 0.0279], ["O", 0.1909, 0.9113, 0.4838], ["La", 0.3548, 0.9817, 0.0006], ["La", 0.3114, 0.4663, 0.668], ["La", 0.3065, 0.2971, 0.2057], ["N", 0.281, 0.1708, 0.3552], ["La", 0.8155, 0.6036, 0.4274], ["N", 0.8729, 0.043, 0.0644], ["La", 0.6566, 0.4042, 0.74], ["La", 0.2173, 0.7602, 0.7978], ["O", 0.2272, 0.4227, 0.0456], ["O", 0.3418, 0.2468, 0.6054], ["O", 0.5603, 0.7589, 0.5816], ["O", 0.841, 0.3258, 0.7152], ["O", 0.8981, 0.5253, 0.9315], ["O", 0.0521, 0.9433, 0.2686], ["La", 0.0422, 0.946, 0.9592], ["N", 0.7292, 0.8684, 0.2525], ["La", 0.4776, 0.5898, 0.9344], ["N", 0.4837, 0.3389, 0.2909], ["N", 0.7376, 0.2741, 0.1223], ["O", 0.6539, 0.2237, 0.8688], ["N", 0.8759, 0.0404, 0.6319], ["O", 0.6258, 0.2472, 0.6171], ["O", 0.9917, 0.7348, 0.3904], ["O", 0.8069, 0.8148, 0.513], ["La", 0.4399, 0.1981, 0.7795], ["La", 0.2786, 0.031, 0.6292], ["La", 0.1807, 0.2173, 0.932], ["La", 0.4613, 0.5504, 0.3169], ["O", 0.678, 0.1422, 0.3884], ["O", 0.6569, 0.5413, 0.2644], ["O", 0.7258, 0.8867, 0.7859], ["La", 0.2463, 0.713, 0.1301], ["O", 0.9323, 0.6071, 0.5884], ["La", 0.5425, 0.7989, 0.166], ["La", 0.5213, 0.8437, 0.7648], ["O", 0.6404, 0.7055, 0.0126], ["O", 0.9752, 0.1445, 0.3995], ["O", 0.4353, 0.9821, 0.4408], ["O", 0.2788, 0.5726, 0.87], ["O", 0.5179, 0.7465, 0.3579], ["O", 0.0966, 0.5865, 0.0006], ["La", 0.6378, 0.8889, 0.4365], ["La", 0.6898, 0.3477, 0.3011], ["O", 0.1366, 0.4108, 0.84], ["N", 0.5781, 0.9778, 0.055], ["O", 0.6329, 0.4611, 0.9519], ["La", 0.8542, 0.2303, 0.9603], ["O", 0.0165, 0.6691, 0.8077], ["O", 0.344, 0.85, 0.6766], ["O", 0.3779, 0.2118, 0.0125], ["Si", 0.1867, 0.4947, 0.9368], ["La", 0.3559, 0.7685, 0.4928], ["La", 0.8276, 0.2239, 0.5183], ["O", 0.041, 0.9197, 0.7394], ["Si", 0.561, 0.6219, 0.6048], ["O", 0.9007, 0.5836, 0.2233], ["O", 0.0155, 0.277, 0.0618], ["O", 0.4121, 0.7801, 0.9077], ["La", 0.0099, 0.1246, 0.2007], ["N", 0.149, 0.4039, 0.3126], ["La", 0.1421, 0.2633, 0.4668], ["O", 0.233, 0.6422, 0.606], ["La", 0.8751, 0.7913, 0.6866], ["O", 0.452, 0.3935, 0.7994], ["O", 0.0929, 0.1113, 0.6221], ["O", 0.5402, 0.6143, 0.742], ["O", 0.4204, 0.6206, 0.13], ["La", 0.9795, 0.4694, 0.7138], ["La", 0.4751, 0.1864, 0.4532], ["La", 0.7044, 0.0879, 0.7316], ["La", 0.9167, 0.7951, 0.2186], ["O", 0.5227, 0.032, 0.694], ["La", 0.266, 0.9818, 0.3124], ["O", 0.2683, 0.6648, 0.3405], ["O", 0.168, 0.0805, 0.08], ["O", 0.3525, 0.8701, 0.1735], ["Si", 0.9751, 0.6428, 0.9381], ["La", 0.0318, 0.445, 0.167], ["O", 0.8409, 0.4001, 0.4301], ["La", 0.7439, 0.8796, 0.9818]]}, "structure_after_r2scan": {"lattice_angstrom": [[11.658, 0.68, 0.108], [0.68, 12.093, -0.344], [0.108, -0.344, 11.749]], "sites_fractional": [["N", 0.9006, 0.7468, 0.0359], ["La", 0.1071, 0.583, 0.4618], ["Si", 0.984, 0.0376, 0.6874], ["O", 0.1319, 0.4327, 0.5971], ["La", 0.6794, 0.0755, 0.2053], ["La", 0.0432, 0.9559, 0.4467], ["N", 0.2793, 0.09, 0.8418], ["N", 0.1774, 0.8638, 0.9754], ["O", 0.4417, 0.4466, 0.5365], ["O", 0.9288, 0.0827, 0.8128], ["La", 0.7618, 0.569, 0.0747], ["O", 0.6614, 0.4732, 0.5465], ["La", 0.5399, 0.3311, 0.0314], ["O", 0.2386, 0.9538, 0.4626], ["La", 0.3586, 0.9747, 0.9985], ["La", 0.3074, 0.4533, 0.6925], ["La", 0.2949, 0.3, 0.2166], ["N", 0.3116, 0.2049, 0.3851], ["La", 0.7666, 0.5985, 0.4406], ["N", 0.8718, 0.0334, 0.0649], ["La", 0.6583, 0.3844, 0.7488], ["La", 0.2329, 0.7658, 0.7883], ["O", 0.2545, 0.4303, 0.0481], ["O", 0.3416, 0.2432, 0.6377], ["O", 0.5109, 0.6371, 0.4806], ["O", 0.8549, 0.3407, 0.6922], ["O", 0.9061, 0.5427, 0.9165], ["O", 0.0677, 0.8968, 0.2489], ["La", 0.9938, 0.9096, 0.9281], ["N", 0.7259, 0.8759, 0.2765], ["La", 0.4829, 0.6129, 0.9308], ["N", 0.4762, 0.3655, 0.2498], ["N", 0.7132, 0.2671, 0.1256], ["O", 0.6632, 0.2174, 0.8716], ["N", 0.8744, 0.0155, 0.5948], ["O", 0.6397, 0.2236, 0.628], ["O", 0.9817, 0.7768, 0.4552], ["O", 0.714, 0.7678, 0.5576], ["La", 0.454, 0.1883, 0.795], ["La", 0.2769, 0.0446, 0.6523], ["La", 0.1966, 0.2376, 0.9565], ["La", 0.4355, 0.5535, 0.2882], ["O", 0.7044, 0.2016, 0.3836], ["O", 0.6429, 0.5692, 0.2509], ["O", 0.7358, 0.875, 0.7886], ["La", 0.2148, 0.7548, 0.1404], ["O", 0.9177, 0.5955, 0.5829], ["La", 0.5418, 0.7985, 0.1958], ["La", 0.5488, 0.8154, 0.709], ["O", 0.6381, 0.7083, 0.0235], ["O", 0.008, 0.142, 0.373], ["O", 0.5326, 0.0714, 0.3633], ["O", 0.283, 0.5815, 0.8805], ["O", 0.4815, 0.8545, 0.3918], ["O", 0.0971, 0.5988, 0.0084], ["La", 0.6445, 0.9307, 0.4534], ["La", 0.6817, 0.3661, 0.2926], ["O", 0.1519, 0.4219, 0.8512], ["N", 0.5599, 0.9621, 0.0866], ["O", 0.6463, 0.475, 0.949], ["La", 0.8459, 0.2083, 0.9813], ["O", 0.0115, 0.7014, 0.8231], ["O", 0.3482, 0.8533, 0.6622], ["O", 0.4014, 0.2168, 0.9966], ["Si", 0.1994, 0.5057, 0.9501], ["La", 0.3319, 0.7686, 0.4826], ["La", 0.8408, 0.2322, 0.5106], ["O", 0.0611, 0.9149, 0.707], ["Si", 0.5311, 0.5381, 0.5674], ["O", 0.8961, 0.5918, 0.2687], ["O", 0.0203, 0.2534, 0.0771], ["O", 0.4375, 0.791, 0.8704], ["La", 0.0469, 0.0804, 0.18], ["N", 0.1381, 0.4025, 0.3363], ["La", 0.1485, 0.2646, 0.4817], ["O", 0.2305, 0.6468, 0.6094], ["La", 0.8934, 0.7859, 0.644], ["O", 0.46, 0.3793, 0.8186], ["O", 0.0713, 0.1146, 0.6255], ["O", 0.5169, 0.5837, 0.7021], ["O", 0.4093, 0.6411, 0.1185], ["La", 0.975, 0.4724, 0.7245], ["La", 0.4887, 0.2429, 0.4711], ["La", 0.7178, 0.0683, 0.731], ["La", 0.9094, 0.785, 0.2442], ["O", 0.5352, 0.0053, 0.6762], ["La", 0.3545, 0.019, 0.3144], ["O", 0.2464, 0.6606, 0.3385], ["O", 0.238, 0.1129, 0.1328], ["O", 0.3449, 0.8727, 0.1723], ["Si", 0.9751, 0.6516, 0.9455], ["La", 0.9818, 0.4051, 0.2374], ["O", 0.861, 0.388, 0.3924], ["La", 0.7215, 0.872, 0.9881]]}, "run_times": ["r²SCAN and HSE06 on the channel's crystal in our DFT code (4 atoms): 11 s on 16 vCPUs (Intel Xeon).", "melt, quench and vibrations of the glass with PET-MAD, 6 runs (94 atoms): 1,555 to 1,747 s each on 4 vCPUs (AMD EPYC).", "r²SCAN relaxation of the glass in our DFT code, 6 runs (94 atoms): 402 to 794 s each on 16 vCPUs (Intel Xeon).", "levels of the glass in our DFT code, once with HSE06 and twice with dielectric-dependent PBE0, 6 runs (94 atoms): 447 to 612 s each on 16 vCPUs (Intel Xeon).", "melt and quench of the insulator on the channel with PET-MAD, 10 runs (275 atoms): 1,205 to 2,449 s each on 16 vCPUs (AMD EPYC).", "r²SCAN relaxation of the stack in our DFT code, 10 runs (365 atoms): 648 to 1,659 s each on 16 vCPUs (Intel Xeon)."]}